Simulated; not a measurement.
{"formula": "TlNpO3(TeO3)", "space_group": "P1", "property": "refractive index and optical absorption", "method": {"name": "r²SCAN by independent particles, moved to HSE06's gap, without excitons, local fields, phonons or spin–orbit coupling", "program": "dft", "known_error": "In our tests on 54 crystals with direct gaps over 1.2 eV, it missed the refractive index measured below the gap by 3% on average, while Abbe numbers were about a quarter too high, and absorption near the edge was often only half the measured."}, "notes": ["The onsets share the error of HSE06's gap. In our three tests on gaps that end in an empty f level, HSE06 without spin–orbit coupling lay 0 to 1.1 eV above the measured optical gap.", "Coordinates of k are in the reciprocal axes of the conventional cell.", "The remaining notes are on the crystal's structure and ground state.", "Where empty 5f levels set the gap, that in r²SCAN can be far narrower than a hybrid functional's, and we haven't tested it against measurement.", "With spin–orbit coupling a gap in r²SCAN is usually too narrow, so it needn't be nearer the real one than the gap without."], "caution": "Some of these results are doubtful; see the notes after them.", "values": {"refractive_index_at_long_wavelengths": 2.04, "electronic_permittivity": 4.16, "refractive_index_at_589_nm": 2.13, "refractive_index_at_589_nm_by_polarisation": {"at 35° from a": 1.96, "at 53° from c": 2.15, "at 40° from c": 2.28}, "birefringence_at_long_wavelengths": 0.255, "birefringence_at_589_nm": 0.315, "abbe_number": null, "onset_of_direct_absorption_at_1_per_μm_eV": 2.7, "onset_above_band_gap_eV": 0.08, "onset_of_direct_absorption_at_10_per_μm_eV": 3.37, "direct_absorption_at_589_nm_per_μm": 0, "efficiency_of_an_ideal_solar_cell_0.5_μm_thick_by_direct_absorption_percent": 7.0}, "structure": {"cell": {"a": 5.273, "b": 5.991, "c": 5.976, "alpha": 65.12, "beta": 88.05, "gamma": 89.71}, "sites": [["Tl", "1a", 0, 0, 0], ["Np", "1a", 0.4706, 0.3294, 0.3092], ["Te", "1a", 0.4761, 0.6873, 0.5862], ["O", "1a", 0.239, 0.5066, 0.0885], ["O", "1a", 0.2643, 0.9537, 0.4096], ["O", "1a", 0.2736, 0.4201, 0.5899], ["O", "1a", 0.6639, 0.6786, 0.3144], ["O", "1a", 0.6841, 0.1355, 0.542], ["O", "1a", 0.6705, 0.3084, 0.0499]], "relaxed_in": "r²SCAN", "starting_structure": "a calculated one from the Alexandria database"}, "ground_state": {"method": "r²SCAN", "program": "dft", "energy_above_hull_meV_per_atom": 152, "magnetic_order": "none"}, "notes_on_the_results": {"notes": ["Every transition is moved up by 1.37 eV, which makes the least direct gap 2.63 eV, as in HSE06. That is also its band gap, to within 0.02 eV.", "The transition across r²SCAN's least direct gap, at a point near k = (−0.38, 0.31, 0.56), is forbidden or nearly so: its Kane energy 2|p|²/m is under 0.01 eV. No transition at that point up to 3.0 eV higher has a mean Kane energy of 1 eV.", "Some polarisation reaches 1 per μm at 2.65 eV, and at 3.18 eV all of them do, a spread of 0.53 eV. The first polarisation lies at 32° from b and the last at 25° from a, 67° apart. In between, the strongest absorption falls back to 1.3 per μm, at 3.13 eV.", "Up to 10 eV, the mean ε₂, smoothed by 0.1 eV, has peaks of 2.2 at 3.8 eV, 2.1 at 4.6 eV, 4.9 at 7.1 eV and 4.2 at 9.5 eV.", "The mean index rises by 0.0995 from 656 to 486 nm, for an Abbe number of 11.4, which doesn't count, since the crystal absorbs at or near those wavelengths.", "Sunlight (AM1.5G) offers 4.8 mA/cm² above the band gap of 2.62 eV, of which a film 500 nm thick on a mirror, with no reflection at its front, absorbs 3.3. With only the radiative loss of a perfect absorber with that gap, a film's efficiency would be 7.0%. That is as uncertain as the absorption near the edge.", "The shift exceeds the gap that it corrects, so the strength of the absorption near the edge is uncertain. Local fields, which are strong in a molecule or a molecular ion, would lower the index most along its bonds, and can halve the birefringence. With an empty 5f shell, the real absorption can begin far under HSE06's gap. UO₃'s begins about 1 eV under it (Wei et al., Chem. Sci. 16, 6744, 2025), and uranyl salts absorb from 2.5 eV (Skrodzki et al., Sci. Rep. 8, 11629, 2018), though our HSE06 gives UO₂F₂ a gap of 5.0 eV. If p, d or f levels of Tl, Np and Te form a band edge, spin–orbit coupling mixes them, which can brighten a weak or forbidden transition, though not one that parity forbids, and can shrink the spread between polarisations. r²SCAN misplaces the f levels of Np, so the transitions from or to them are unreliable.", "Spin–orbit coupling, which is left out, narrows the least direct gap by 0.30 eV, and may move the onsets by as much. A solar cell's efficiency could be far from this one."]}, "run_times": {"this_property": ["HSE06 single point with band energies (9 atoms, 100 k-points, bands at 9 k-points): 2.2 min on 16 vCPUs (AMD EPYC).", "r²SCAN single point with independent-particle optics, 2 runs (9 atoms, 120 k-points): 75 s (1 k-point for the optics, 26 empty bands) and 8.8 min (46 empty bands, k·p interpolation between the k-points) on 4 vCPUs (Intel Xeon).", "Together these used 76 vCPU-minutes."]}}